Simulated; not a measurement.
{"formula": "La2Mg2Sn3", "space_group": "C2/m", "property": "orbital make-up of the electronic states", "method": {"name": "r²SCAN, with Löwdin's projections of the states", "program": "our DFT code", "known_error": "In our tests on 61 crystals, our DFT code and VASP agreed within 0.05 eV on a centre and 1 point on a share nine times in ten, but another choice of orbitals often changes a share by 10 to 60% of itself, and typically moves a centre by 0.1 eV, or by 0.3 for an early metal's d and 0.7 for a metal's p."}, "notes": ["Our DFT code projects the states on free atoms' orbitals, made orthogonal by Löwdin's method, and our own script averages over energy, so counts and shares are approximate.", "A shell's centre is the mean energy of the middle 80% of its filled states, over all its element's atoms, and its marks are the means around their 10% and 90% points. Its count includes its share of the bonds, so a formally empty shell has one too.", "Energies are from the Fermi level, and states are counted down to −12 eV, or −17 for La 5d, Sn 5s and Sn 5p. A shell may have gaps between its marks, so its centre is a mean and needn't be a level. Weight in a distant band can pull a mark far out, and the centre too.", "Densities of states are of both spins, and are converged to about 5%, except beside narrow peaks and in dips. Those at the Fermi level are averaged over about 0.1 eV, so beside a steep edge they take in its tail.", "The rest of the states lies in shells that aren't named, such as most elements' outer s, or in no orbital, as between the atoms. Most metals' empty p shells aren't projected on, so their neighbours' counts and shares take in part of that weight.", "The d shell of La is wide enough to take in part of the neighbours' states, so its weight in the filled states and at the Fermi level can be too high.", "The f shell of La is empty in the free atom, so its count is mixed in from other states, and its weight in the filled states and at the Fermi level depends much on the projection.", "These states are calculated without spin–orbit coupling, which would split Sn 5p."], "values": {"filled_shells": {"La 5d": {"electrons_per_atom": 2.1, "centre_eV": -1.67, "lower_mark_eV": -5.8, "upper_mark_eV": -0.3}, "La 4f": {"electrons_per_atom": 0.1, "centre_eV": -0.91, "lower_mark_eV": -3.5, "upper_mark_eV": -0.1}, "Sn 5s": {"electrons_per_atom": 1.5, "centre_eV": -6.93, "lower_mark_eV": -8.0, "upper_mark_eV": -4.6}, "Sn 5p": {"electrons_per_atom": 3.4, "centre_eV": -1.5, "lower_mark_eV": -3.2, "upper_mark_eV": -0.4}}, "states_at_the_fermi_level_per_eV_per_atom": 0.46, "mean_states_per_eV_per_atom_in_ranges_from_the_fermi_level": {"−1.5 to 0 eV": 0.87, "−0.3 to 0 eV": 0.58, "0 to 0.3 eV": 0.34, "0 to 1.5 eV": 0.35}, "shares_at_the_fermi_level_percent": {"Sn 5p": 59, "La 5d": 27, "La 4f": 7, "Sn 5s": 1, "the rest": 6}, "states_at_the_fermi_level_per_eV_per_atom_of_its_element": {"La 5d": 0.44, "La 4f": 0.11, "Sn 5s": 0.012, "Sn 5p": 0.64}}, "structure": {"cell": {"a": 16.951, "b": 4.724, "c": 13.136, "beta": 126.36}, "sites": [["La", "4i", 0.1004, 0, 0.441], ["La", "4i", 0.2336, 0, 0.8339], ["Mg", "4i", 0.0894, 0, 0.1587], ["Mg", "4i", 0.4552, 0, 0.1783], ["Sn", "4i", 0.1258, 0, 0.9713], ["Sn", "4i", 0.3329, 0, 0.6769], ["Sn", "4i", 0.4162, 0, 0.3725]], "relaxed_in": "r²SCAN", "starting_structure": "a calculated one from the Alexandria database"}, "ground_state": {"method": "r²SCAN", "program": "our DFT code", "energy_above_hull_meV_per_atom": 72, "magnetic_order": "none"}, "notes_on_the_results": {"notes": ["Within 1.5 eV of the Fermi level the density of states, per eV and atom and averaged over about 0.1 eV, is highest (1.15) at −1.05 eV. It stays above half of that from −1.88 to −0.12 eV, which reaches beyond those 1.5 eV. Within 1.5 eV of the Fermi level it is lowest (0.079) at +0.60 eV."]}, "run_times": {"this_property": ["Our DFT code, r²SCAN single point with density of states (14 atoms, 8×8×8 k-mesh, 15×15×15 k-mesh for the density of states): 3.8 min on 16 vCPUs (AMD EPYC)."]}}